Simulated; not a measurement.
{"formula": "ScW5Mo6", "space_group": "Immm", "property": "electric field gradients and quadrupole couplings", "method": {"name": "r²SCAN", "program": "dft", "known_error": "In our tests on 74 crystals, 83 quadrupole couplings of various elements lay typically 10% from the measured ones, and within 25% four times in five, though small ones can be far off."}, "notes": ["The gradients are for atoms at rest. Vzz is the tensor's principal value of largest size. A coupling is the size of eQVzz/h, for the isotope's tabulated quadrupole moment Q (Stone, IAEA, INDC(NDS)-0833, 2021). A site's number counts its element's sites in the structure's order.", "Spin–orbit coupling is left out, which can move the gradients at and beside W. In our tests it moved some heavy elements' by next to nothing, and Bi's in Bi₂Se₃ by over half.", "We haven't compared a gradient at W1, W2 and W3 with measurement, so the known error doesn't cover it."], "caution": "Some of these results are doubtful; see the notes after them.", "values": {"sites": {"Sc": {"Vzz_1e21_V_per_m2": 0.72, "asymmetry": 0.48, "Vzz_axis": "along b", "isotope": "45Sc", "quadrupole_coupling_size_MHz": 3.81, "highest_NQR_line_MHz": 0.797}, "W1": {"Vzz_1e21_V_per_m2": 6.24, "asymmetry": 0.66}, "W2": {"Vzz_1e21_V_per_m2": -1.59, "asymmetry": 0.04}, "W3": {"Vzz_1e21_V_per_m2": 3.23, "asymmetry": 0.87}, "Mo1": {"Vzz_1e21_V_per_m2": 3.88, "asymmetry": 0.4, "isotope": "95Mo", "quadrupole_coupling_size_MHz": 2.06, "highest_NQR_line_MHz": 0.601}, "Mo2": {"Vzz_1e21_V_per_m2": 2.76, "asymmetry": 0.23, "isotope": "95Mo", "quadrupole_coupling_size_MHz": 1.47, "highest_NQR_line_MHz": 0.436}}}, "structure": {"cell": {"a": 4.491, "b": 6.347, "c": 13.446}, "sites": [["Sc", "2a", 0, 0, 0], ["W", "2d", 0.5, 0, 0.5], ["W", "4i", 0, 0, 0.3338], ["W", "4j", 0.5, 0, 0.167], ["Mo", "4h", 0, 0.2446, 0.5], ["Mo", "8l", 0, 0.253, 0.1695]], "relaxed_in": "r²SCAN", "starting_structure": "a calculated one from the Alexandria database"}, "ground_state": {"method": "r²SCAN", "program": "dft", "energy_above_hull_meV_per_atom": 17, "magnetic_order": "none"}, "notes_on_the_results": {"notes": ["At Sc, a coarser mesh of k-points changes the gradient by 6%.", "At W1, W2, W3, Mo1 and Mo2, a coarser mesh of k-points may change the gradient by up to a quarter, or by 0.04 × 10²¹ V/m² where it is small.", "Where the asymmetry is near 1, Vzz's sign and axis say little."]}, "run_times": {"this_property": ["r²SCAN single point with electric field gradients, 2 runs (12 atoms): 11 s (480 k-points) and 13 s (960 k-points) on 16 vCPUs (AMD EPYC)."]}}